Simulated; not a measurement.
{"property": "binding of a point defect to a dislocation", "host": "InP", "host_structure": "zinc-blende", "dislocation": "30° Shockley partial", "burgers_vector": "1/6⟨112⟩, 2.41 Å long", "line": "⟨110⟩", "glide_plane": "{111}", "core": "P core", "form": "glide set, with its core atoms paired along the line", "defect": "Cu in place of In", "series": ["Substitutes for In, and its vacancy, at the 30° Shockley partial (P core) in InP, by defect", "Cu in place of In at the dislocations of InP, by dislocation"], "definition": "The defect's energy in the perfect crystal less that at its best place found at the core, each over the same cell without it, so that a positive value means attraction. The defect is defined by the atoms added and removed, and may take any shape. The main value has the Fermi level at the middle of each method's own gap, and on each side the charge that HSE06 makes stable there, among those found. The cores' own bands keep their filling.", "cell": "A periodic cell of 576 atoms, 16.7 Å long along the line, has two straight dislocations of opposite sign, joined by a ribbon of intrinsic stacking fault. Each lies 20 Å from the nearest other, and the cell was strained to cancel its mean stress, except along the line. The two cores are chemically unlike, and can carry opposite charges, which shifts each one's electrostatic potential. One dislocation takes the defect.", "method": "Plane-wave PAW DFT in our DFT code, at 0 K, with no vibrations or spin–orbit coupling. Every run has a cutoff of 330 eV (the middle of its fade, and below the program's default for many elements) and Gaussian smearing of 0.01 eV. r²SCAN relaxed the structures, at its own lattice. The values in HSE06 and a dielectric-dependent r²SCAN hybrid (10.3% exact exchange, which is 1/ε∞ in r²SCAN) are single points on those. Each supercell's energy follows our DFT code's search for lower electronic states, magnetic ones included. The reference is a perfect supercell of 576 atoms with the same length along the line. Forces are under 0.02 eV/Å, at the k-point (¼, ¼, ¼). Charged cells have Kumagai and Oba's correction, with r²SCAN's static permittivity (a mean of 12.7), and the two cells are aligned by the potential at the atoms farthest from the cores. A charge counts only where our own test finds its carriers bound to the defect, and not spread through the cell or along a core. A carrier that only a hybrid's own relaxation would trap is missed.", "search": "At the core the learned potential PET-MAD made 67 relaxations, from unlike sites and from random leaps. At each charge of the main search another learned potential relaxed 47 starts. DFT relaxed 21 structures: the lowest of those and some sites picked for their strain or bonding, and at other charges its own lowest and some with a bond opened. The perfect crystal was searched likewise, with 7 in DFT.", "known_errors": "This kind of calculation missed its small check against measurements. In Si, r²SCAN binds neutral O 44% and neutral B 90% more strongly than measured, and neutral Au 53% more weakly, though measurements average over sites. A weaker check of sites, mostly against images of nitride alloys, passed with 9 of 10: in eight cases in GaN, AlN and diamond (four from one experiment) r²SCAN puts the solute on the observed side of the core, as its size alone would, and in GaN it picks the dislocation that gathers more Al, but not the one that gathers more Mg. Binding energies in other hosts, and the charge levels, are unchecked. In 15 repeats, a cell with 1.8 times the atoms changed r²SCAN's binding by 0.025 eV (3%) on average, and by up to 0.08 eV (20%) for a charged dopant in GaAs. In 5, a longer line changed it by 0.016 eV (1%) on average. In 29 random cases, two searches from different seeds, one twice as wide and neither with exchanges of atoms, gave main values within 0.05 eV in 25. For a vacancy and an interstitial in SiC they differed by 0.6 and 0.7 eV (19 and 66%). In 6 cases the energy at some charge differed by over 0.1 eV, so the other charges and the levels are less sure. On 67 bindings in 14 semiconductors, r²SCAN in VASP differed by 0.024 eV (2%) on average, and at most by 0.18 eV (43%), for Cu in InP. That leaves out five in which VASP ended in another spin state, and those in which it gave no value. In 58 tests of r²SCAN, PBEsol and RPBE on small cells, these settings gave forces within 0.5% of those at 600 eV with the default cores.", "doubts": ["A charged defect's binding here includes the electrostatic potential of a charged line, which depends on the distance to the other core, and in a real crystal on its screening."], "charge": {"at_the_core": -1, "in_the_perfect_crystal": -2}, "binding_energy_eV": {"r²SCAN": 0.56, "HSE06": 0.67, "dielectric-dependent r²SCAN hybrid": 0.62}, "agreement": "All find attraction. They span 0.11 eV, or 18% of their mean size.", "by_charge": {"+2": {"r²SCAN at the core": "not calculated", "r²SCAN in the perfect crystal": "leaves holes in a band"}, "+1": {"r²SCAN at the core": "changes the other dislocation's bonds, probably by passing carriers to it", "r²SCAN in the perfect crystal": "4 P at 2.32–2.33 Å, 3.0 μB"}, "0": {"r²SCAN at the core": "leaves holes in a band", "r²SCAN in the perfect crystal": "4 P at 2.31–2.34 Å, 2.0 μB"}, "−1": {"r²SCAN at the core": "4 P at 2.32–2.47 Å, 1.0 μB", "r²SCAN in the perfect crystal": "4 P at 2.33 Å, 1.0 μB", "binding_eV": {"r²SCAN": 0.57, "HSE06": 0.7}}, "−2": {"r²SCAN at the core": "4 P at 2.31–2.46 Å, 0.0 μB", "r²SCAN in the perfect crystal": "4 P at 2.31 Å, 0.0 μB", "binding_eV": {"r²SCAN": 0.38, "HSE06": 0.48}}}, "charge_levels": {"about": "Transitions between the charges that count, in eV above the perfect crystal's valence edge, so with no shallow, hydrogen-like ones. HSE06 has only the charges that r²SCAN makes stable in or near its gap, at the core or in the crystal. The core's are given only within the window in which the clean core stays neutral, as judged by the clean array's bands and by opening a bond to trap two carriers.", "r²SCAN": {"crystal's_gap": 1.03, "in_the_perfect_crystal": {"0/−1": 0.2, "−1/−2": 0.51}, "window": [0.49, 0.99], "at_the_core": {"−1/−2": 0.69}, "binding_eV_with_the_Fermi_level_at_the_window's_ends": [0.57, 0.38]}, "HSE06": {"crystal's_gap": 1.36, "in_the_perfect_crystal": {"0/−1": 0.21, "−1/−2": 0.65}, "window": [0.55, 1.29], "at_the_core": {"−1/−2": 0.87}, "binding_eV_with_the_Fermi_level_at_the_window's_ends": [0.7, 0.48]}}, "structures_in_r²SCAN": {"about": "Of the main states. Atoms are given in Å from the guest, with z along the line, and at the core y normal to {111}. The crystal's nearest neighbours are 2.56 Å apart. A Löwdin charge depends on its basis, and suits only a comparison of the two places.", "clean_core": {"period_ang": 8.35, "in_8.35_ang_of_line": {"rings_of_3_4_5_or_7_atoms": {"5": 3}, "atoms_without_their_four_usual_neighbours": {"P bonded to 3 In and 1 P": 2}}, "shortest_and_longest_bonds_ang": {"In–P": [2.51, 2.68], "P–P": [2.24, 2.24]}, "least_and_greatest_bond_angle_deg": [89, 127]}, "at_the_core": {"ang_from_the_core's_middle": 2.0, "side": "level with its middle", "clean_site's_Voronoi_volume_percent_over_the_crystal's": 9.8, "clean_site's_neighbours": {"P": 4}, "electron's_potential_energy_at_the_clean_site_over_the_far_atoms'_eV": -0.35, "nearest_atoms": "4 P at 2.32–2.47 Å", "ang_off_its_site": 0.03, "host_atoms_that_moved_over_0.3_bonds": 0, "Lowdin_charge_e": 0.81, "moment_added_to_the_cell_muB": 1.0, "guest's_Hirshfeld_moment_muB": 0.28, "charge_correction_eV": 0.06, "atoms": ["Cu 0.00 0.00 0.00", "P 1.28 -0.86 1.73", "P -0.30 2.26 -0.68", "P 1.07 -0.70 -2.02", "P -2.00 -0.87 1.15", "In -1.51 3.29 1.29", "In 0.17 0.01 3.85", "In 2.07 3.31 -0.57", "In -2.12 -3.35 0.34", "In 3.64 0.02 1.75", "In 1.38 -3.25 -2.06", "P -2.12 -1.00 3.40", "In 1.45 -3.37 2.07", "In 3.51 0.03 -2.35", "P -0.21 2.53 3.48", "In 0.18 0.03 -4.33", "In -4.32 0.06 0.66", "P 3.42 2.57 1.54", "In -1.47 3.31 -2.77"]}, "in_the_perfect_crystal": {"nearest_atoms": "4 P at 2.31 Å", "ang_off_its_site": 0.0, "host_atoms_that_moved_over_0.3_bonds": 0, "Lowdin_charge_e": 0.76, "moment_added_to_the_cell_muB": 0.0, "charge_correction_eV": 0.22, "atoms": ["Cu 0.00 0.00 0.00", "P -2.18 -0.77 0.00", "P 1.09 -0.77 -1.89", "P 0.00 2.31 0.00", "P 1.09 -0.77 1.89", "In -2.39 -3.29 0.00", "In -3.54 -0.03 -2.00", "In -3.54 -0.03 2.00", "In -1.15 3.35 2.00", "In -1.15 3.35 -2.00", "In 1.20 -3.29 -2.07", "In 1.20 -3.29 2.07", "In 2.31 3.35 0.00", "In 3.50 -0.03 2.07", "In 3.50 -0.03 -2.07", "In 0.05 -0.03 -4.08", "In 0.05 -0.03 4.08"]}}, "run_times": ["r²SCAN relaxation of the host alone in the dipole's cell, with a search for lower electronic states, in our DFT code (576 atoms): 53 s on one H100.", "a search of a defect's sites and shapes, with the learned potential PET-MAD, 2 runs (576 atoms): 187 to 194 s each on 16 vCPUs (AMD EPYC).", "r²SCAN relaxation of the defect in the dipole's cell, with a search for lower electronic states, in our DFT code, 21 runs (576 atoms): 71 to 570 s each on one H100.", "relaxations with a learned potential, and not DFT, 10 runs (576 atoms): 4 to 9 s each on one shared H100.", "HSE06 single point of the defect in the dipole's cell, with a search for lower electronic states, in our DFT code, 3 runs (576 atoms): 140 to 168 s each on one H100.", "HSE06 single point of the host alone in the dipole's cell, with a search for lower electronic states, in our DFT code (576 atoms): 116 s on one H100.", "r²SCAN relaxation of carriers that the clean core traps, in the dipole's cell, with a search for lower electronic states, in our DFT code, 2 runs (576 atoms): 64 to 370 s each on one H200.", "HSE06 single point of carriers that the clean core traps, in the dipole's cell, with a search for lower electronic states, in our DFT code (576 atoms): 123 s on one H100.", "dielectric-dependent r²SCAN hybrid single point of the defect in the dipole's cell, with a search for lower electronic states, in our DFT code (576 atoms): 203 s on one H100.", "dielectric-dependent r²SCAN hybrid single point of the host alone in the dipole's cell, with a search for lower electronic states, in our DFT code (576 atoms): 146 s on one H200.", "r²SCAN relaxation of the host alone in the perfect supercell, with a search for lower electronic states, in our DFT code (576 atoms): 46 s on one H100.", "r²SCAN relaxation of the defect in the perfect supercell, with a search for lower electronic states, in our DFT code, 7 runs (576 atoms): 73 to 548 s each on one H100.", "HSE06 single point of the defect in the perfect supercell, with a search for lower electronic states, in our DFT code, 4 runs (576 atoms): 151 to 304 s each on one H100.", "HSE06 single point of the host alone in the perfect supercell, with a search for lower electronic states, in our DFT code (576 atoms): 111 s on one H200.", "dielectric-dependent r²SCAN hybrid single point of the defect in the perfect supercell, with a search for lower electronic states, in our DFT code (576 atoms): 174 s on one H100.", "dielectric-dependent r²SCAN hybrid single point of the host alone in the perfect supercell, with a search for lower electronic states, in our DFT code (576 atoms): 148 s on one H200."]}